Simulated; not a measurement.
{"formula": "(O2)Zn2F5", "space_group": "Cmmm", "property": "optical response and colour of a metal", "method": {"name": "r²SCAN", "program": "dft", "known_error": "In our tests on 21 metals, its reflectance near 633 nm missed the measured one by 4 percentage points in the median, but by 19 to 28 in copper, TiN and AuAl₂, and in an earlier test by 38 in VN."}, "notes": ["The spectrum is that of independent particles, without local fields or spin–orbit coupling. The free electrons' damping isn't calculated, but taken as 0.1 eV. The transitions between bands are smeared by 0.1 eV, and their lifetimes, which would smooth peaks and dips, are left out.", "A reflectance is a flat surface's at normal incidence, and the colour is that of its mirror reflection in daylight. They and ε are means over polarisations. The film is free-standing and has that mean ε, and the sunlight is AM1.5G. The sphere is far smaller than the wavelength, and a value for a range is a mean over photon energy. The dip is the lowest clear local minimum from 390 to 750 nm, and its place is only rough.", "These are the figures of the magnetic order that is given, and can change much with that order. The plasma energy and colour can be far off if the moments are false.", "The lowest plasmon is taken as the first energy at which ε₁ rises through zero with an ε₂ under 2, or under 5 if that zero is sharp. The strongest peak of energy loss can lie far higher.", "The remaining notes are on the crystal's structure and ground state.", "r²SCAN can give a metal moments that are too large, or that the real one lacks, and can choose the wrong order."], "caution": "The crystal's structure or ground state is in some doubt; see the notes after the results.", "values": {"unscreened_plasma_energy_of_free_electrons_eV": 1.1, "least_unscreened_plasma_energy_over_polarisations_eV": 0.37, "polarisation_of_plasmon_and_onset": "along c", "lowest_plasmon_eV": 1.27, "interband_onset_eV": null, "width_of_clear_window_above_plasmon_eV": 7.37, "reflectance_percent": {"450 nm": 6, "550 nm": 3, "633 nm": 15, "650 nm": 20}, "permittivity_at_633_nm": {"ε1": 0.3, "ε2": 1.3}, "dip_in_reflectance": {"wavelength_nm": 530, "reflectance_percent": 3}, "interband_ε2": {"0.5 eV": 3.4, "0.75 eV": 3.6, "1 eV": 1.4, "1.25 eV": 1.8, "1.5 eV": 3.2, "2 eV": 1.1, "3 eV": 1.5, "5 eV": 0.12}, "colour_CIELAB": {"L*": 27, "a*": 27, "b*": -4, "C*": 27}, "sunlight_absorbed_by_an_opaque_piece_percent": 81, "daylight_through_a_10_nm_film_percent": 92, "width_of_hyperbolic_range_eV": 0.61, "absorption_of_a_small_sphere_in_water_um2_per_um3": {"400 to 700 nm": 10, "700 to 1350 nm": 7.6}, "mean_interband_ε2_from_800_to_2500_nm": 2.8}, "structure": {"cell": {"a": 4.084, "b": 12.678, "c": 3.976}, "sites": [["Zn", "4i", 0, 0.1548, 0], ["O", "4j", 0, 0.4546, 0.5], ["F", "2a", 0, 0, 0], ["F", "4i", 0, 0.3149, 0], ["F", "4j", 0, 0.1457, 0.5]], "relaxed_in": "r²SCAN", "starting_structure": "a calculated one from the Alexandria database"}, "ground_state": {"method": "r²SCAN", "program": "dft", "energy_above_hull_meV_per_atom": 41, "magnetic_order": "ferromagnetic"}, "notes_on_the_results": {"notes": ["The free electrons' plasma energy is 1.10 eV (0.9 along a, 0.4 along b and 1.6 along c). The plasmon is given for light polarised along c, where the crystal conducts best. With the transitions between bands, the lowest plasmon lies at 1.27 eV, where that polarisation's ε₁ rises through zero and ε₂, with the free electrons' part, is 0.33. By axis, the lowest plasmons are: 1.96 eV (a zero at 0.46 eV is too damped) along a, 2.01 eV (a zero at 0.79 eV is too damped) along b and 1.27 eV along c.", "Up to 8 eV, the mean ε₂ of the transitions between bands has local peaks of 5.9 at 0.6 eV, 4.5 at 1.6 eV, 2.4 at 3.2 eV and 0.34 at 5.4 eV. For light polarised along c, the ε₂ of the transitions between bands is already over 1 at 0.3 eV, the lowest energy that is looked at, so no onset is given. But it falls under 1 higher up. Counting only energies below 5 eV, it stays there longest from 0.61 eV, and that stretch ends at 8.64 eV. It stays under 1 from the plasmon up to 8.64 eV, which is a clear window of 7.37 eV.", "At 633 nm, by axis, ε is −0.02 + 1.5i along a, −0.45 + 2.1i along b and 1.4 + 0.25i along c. Depending on the polarisation, it reflects 18% along a, 26% along b and 1% along c, a contrast of 25 points.", "Between 0.5 and 5 eV, a small sphere of it in water absorbs with its most prominent peak at 0.83 eV, where its cross-section for each volume is 41 μm² per μm³ and ε is −3.4 + 0.78i for the polarisation that absorbs most. The sphere's plasmon needs ε₁ near −3.5 and a small ε₂.", "From 0.59 eV to 1.20 eV the crystal is hyperbolic: ε₁ is negative for one polarisation and positive for another, and in both larger in size than ε₂. The loss matters least at 0.81 eV, where ε is 2.9 + 0.65i along a, 0.21 + 6.9i along b and −3.7 + 0.83i along c. Its lower end is set by the positive ε₁, and just beyond it ε is 1.3 + 1.3i along a. Its upper end is set by the negative ε₁, and just beyond it ε is −0.26 + 0.31i along c. The next widest such range is from 0.30 to 0.57 eV.", "The remaining notes are on the crystal's structure and ground state.", "The crystal's O₂ or O₃ groups have unpaired electrons, which r²SCAN spreads into a band. The superoxides of K, Rb and Cs are really insulators (Kováčik et al., 2012, arXiv:1206.1423), and this crystal may well be one too."]}, "run_times": {"this_property": ["r²SCAN single point with independent-particle optics (9 atoms, 864 k-points, 432-point k-mesh for the optics, 72 bands, k·p interpolation between the k-points, spin-polarised): 23 s on 16 vCPUs (AMD EPYC)."]}}